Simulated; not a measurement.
{"formula": "CaSc3Pt4", "space_group": "P4/mmm", "property": "optical response and colour of a metal", "method": {"name": "r²SCAN", "program": "dft", "known_error": "In our tests on 21 metals, its reflectance near 633 nm missed the measured one by 4 percentage points in the median, but by 19 to 28 in copper, TiN and AuAl₂, and in an earlier test by 38 in VN."}, "notes": ["The spectrum is that of independent particles, without local fields or spin–orbit coupling. The free electrons' damping isn't calculated, but taken as 0.1 eV. The transitions between bands are smeared by 0.1 eV, and their lifetimes, which would smooth peaks and dips, are left out.", "A reflectance is a flat surface's at normal incidence, and the colour is that of its mirror reflection in daylight. They and ε are means over polarisations. The film is free-standing and has that mean ε, and the sunlight is AM1.5G. The sphere is far smaller than the wavelength, and a value for a range is a mean over photon energy.", "The lowest plasmon is taken as the first energy at which ε₁ rises through zero with an ε₂ under 2, or under 5 if that zero is sharp. The strongest peak of energy loss can lie far higher. Over 8 eV ε₁ often grazes zero, so the plasmon can be many eV wide, and another zero could have counted. Its energy hasn't been tested against measurement."], "values": {"unscreened_plasma_energy_of_free_electrons_eV": 6.02, "least_unscreened_plasma_energy_over_polarisations_eV": 5.05, "polarisation_of_plasmon_and_onset": "across c", "lowest_plasmon_eV": 11.55, "interband_onset_eV": null, "reflectance_percent": {"450 nm": 33, "550 nm": 60, "633 nm": 64, "650 nm": 65}, "permittivity_at_633_nm": {"ε1": -7.7, "ε2": 9.2}, "interband_ε2": {"0.5 eV": 38, "0.75 eV": 31, "1 eV": 27, "1.25 eV": 20, "1.5 eV": 12, "2 eV": 8.7, "3 eV": 4.1, "5 eV": 13}, "plasmonic_quality_−ε1/ε2_at_633_nm": 0.84, "colour_CIELAB": {"L*": 81, "a*": -6, "b*": 26, "C*": 26}, "sunlight_absorbed_by_an_opaque_piece_percent": 34, "daylight_through_a_10_nm_film_percent": 46, "width_of_hyperbolic_range_eV": 0.0, "absorption_of_a_small_sphere_in_water_um2_per_um3": {"400 to 700 nm": 35, "700 to 1350 nm": 4.5}, "mean_interband_ε2_from_800_to_2500_nm": 24}, "structure": {"cell": {"a": 3.304, "c": 13.601}, "sites": [["Ca", "1a", 0, 0, 0], ["Sc", "1b", 0, 0, 0.5], ["Sc", "2g", 0, 0, 0.2584], ["Pt", "2h", 0.5, 0.5, 0.1526], ["Pt", "2h", 0.5, 0.5, 0.3839]], "relaxed_in": "r²SCAN", "starting_structure": "a guess, made by putting other elements into another crystal's structure, and relaxing or resizing it with learned potentials"}, "ground_state": {"method": "r²SCAN", "program": "dft", "energy_above_hull_meV_per_atom": 0, "magnetic_order": "none"}, "notes_on_the_results": {"notes": ["The free electrons' plasma energy is 6.02 eV (6.5 across c and 5.1 along c). The plasmon is given for light polarised across c, where the crystal conducts best. That polarisation's ε₁ first rises through zero at 2.83 eV, but with an ε₂ of 3.6 that is too damped to count as a plasmon. With such a loss a zero counts only if its width is under a fifth of its energy, and this one's width is 0.70 eV. The lowest zero that is sharp, or has little loss, is the plasmon at 11.55 eV.", "Up to 8 eV, the mean ε₂ of the transitions between bands has a local peak of 14 at 4.8 eV. For light polarised across c, the ε₂ of the transitions between bands is already over 1 at 0.3 eV, the lowest energy that is looked at, so no onset is given. A clear window, in which it stays under 1 just above the plasmon, is looked for only where the plasmon lies under 5 eV.", "At 633 nm, by axis, ε is −8.9 + 8.4i across c and −5.2 + 11i along c. Depending on the polarisation, it reflects 68% across c and 56% along c, a contrast of 12 points.", "Between 0.5 and 5 eV, a small sphere of it in water absorbs with its most prominent peak at 2.61 eV, where its cross-section for each volume is 57 μm² per μm³ and ε is −2.4 + 4.0i for the polarisation that absorbs most. The sphere's plasmon needs ε₁ near −3.5 and a small ε₂.", "From 4.97 eV to 5.24 eV, ε₁ is negative for one polarisation and positive for another. But to count as hyperbolic it has to be larger in size than ε₂ in both, and no such range is 0.05 eV wide. Within that stretch it comes nearest at 5.14 eV, where ε is −1.2 + 13i across c and 1.2 + 13i along c."]}, "run_times": {"this_property": ["r²SCAN single point with independent-particle optics (8 atoms, 392 k-points, 145 bands, k·p interpolation between the k-points): 95 s on 4 vCPUs (AMD EPYC)."]}}